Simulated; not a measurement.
{"formula": "Sr2Au4In2Al", "space_group": "I4/mmm", "property": "optical response and colour of a metal", "method": {"name": "r²SCAN", "program": "dft", "known_error": "In our tests on 21 metals, its reflectance near 633 nm missed the measured one by 4 percentage points in the median, but by 19 to 28 in copper, TiN and AuAl₂, and in an earlier test by 38 in VN."}, "notes": ["The spectrum is that of independent particles, without local fields or spin–orbit coupling. The free electrons' damping isn't calculated, but taken as 0.1 eV. The transitions between bands are smeared by 0.1 eV, and their lifetimes, which would smooth peaks and dips, are left out.", "A reflectance is a flat surface's at normal incidence, and the colour is that of its mirror reflection in daylight. They and ε are means over polarisations. The film is free-standing and has that mean ε, and the sunlight is AM1.5G. The sphere is far smaller than the wavelength, and a value for a range is a mean over photon energy. The dip is the lowest clear local minimum from 390 to 750 nm, and its place is only rough.", "r²SCAN puts the filled d bands of Au too high, so any transitions from them begin too low, in a true metal by some tenths of an eV.", "The lowest plasmon is taken as the first energy at which ε₁ rises through zero with an ε₂ under 2, or under 5 if that zero is sharp. The strongest peak of energy loss can lie far higher. Over 8 eV ε₁ often grazes zero, so the plasmon can be many eV wide, and another zero could have counted. Its energy hasn't been tested against measurement."], "values": {"unscreened_plasma_energy_of_free_electrons_eV": 6.16, "least_unscreened_plasma_energy_over_polarisations_eV": 5.89, "polarisation_of_plasmon_and_onset": "along c", "lowest_plasmon_eV": 10.96, "interband_onset_eV": null, "reflectance_percent": {"450 nm": 58, "550 nm": 63, "633 nm": 72, "650 nm": 72}, "permittivity_at_633_nm": {"ε1": -12, "ε2": 11}, "dip_in_reflectance": {"wavelength_nm": 460, "reflectance_percent": 58}, "interband_ε2": {"0.5 eV": 39, "0.75 eV": 39, "1 eV": 34, "1.25 eV": 23, "1.5 eV": 15, "2 eV": 10, "3 eV": 9.0, "5 eV": 4.0}, "plasmonic_quality_−ε1/ε2_at_633_nm": 1.1, "colour_CIELAB": {"L*": 84, "a*": 5, "b*": 5, "C*": 7}, "sunlight_absorbed_by_an_opaque_piece_percent": 27, "daylight_through_a_10_nm_film_percent": 37, "width_of_hyperbolic_range_eV": 0.0, "absorption_of_a_small_sphere_in_water_um2_per_um3": {"400 to 700 nm": 23, "700 to 1350 nm": 3.6}, "mean_interband_ε2_from_800_to_2500_nm": 29}, "structure": {"cell": {"a": 6.984, "c": 8.888}, "sites": [["Sr", "4d", 0, 0.5, 0.25], ["Au", "8h", 0.2571, 0.2571, 0], ["In", "4e", 0, 0, 0.3211], ["Al", "2a", 0, 0, 0]], "relaxed_in": "r²SCAN", "starting_structure": "a calculated one from the Alexandria database"}, "ground_state": {"method": "r²SCAN", "program": "dft", "energy_above_hull_meV_per_atom": 124, "magnetic_order": "none"}, "notes_on_the_results": {"notes": ["The free electrons' plasma energy is 6.16 eV (5.9 across c and 6.7 along c). The plasmon is given for light polarised along c, where the crystal conducts best. That polarisation's ε₁ first rises through zero at 5.72 eV, but with an ε₂ of 3.3 that is too damped to count as a plasmon. With such a loss a zero counts only if its width is under a fifth of its energy, and this one's width is more than that energy. The lowest zero that is sharp, or has little loss, is the plasmon at 10.96 eV.", "Up to 8 eV, the mean ε₂ of the transitions between bands has a local peak of 4.1 at 5.2 eV. For light polarised along c, the ε₂ of the transitions between bands is already over 1 at 0.3 eV, the lowest energy that is looked at, so no onset is given. A clear window, in which it stays under 1 just above the plasmon, is looked for only where the plasmon lies under 5 eV.", "At 633 nm, depending on the polarisation, it reflects 73% across c and 69% along c, a contrast of 4 points.", "Between 0.5 and 5 eV, a small sphere of it in water absorbs with its most prominent peak at 4.03 eV, where its cross-section for each volume is 111 μm² per μm³ and ε is −1.8 + 2.5i for the polarisation that absorbs most. The sphere's plasmon needs ε₁ near −3.5 and a small ε₂.", "From 5.72 eV to 6.32 eV, ε₁ is negative for one polarisation and positive for another. But to count as hyperbolic it has to be larger in size than ε₂ in both, and no such range is 0.05 eV wide. Within that stretch it comes nearest at 6.04 eV, where ε is −1.3 + 3.8i across c and 0.17 + 3.4i along c."]}, "run_times": {"this_property": ["r²SCAN single point with independent-particle optics (9 atoms, 7×7×7 k-mesh, 137 bands, k·p interpolation between the k-points): 1.8 min on 4 vCPUs (Intel Xeon)."]}}